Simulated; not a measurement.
{"step": "HCOOH* → HCO* + OH*", "covered_by": "chd*, 3 in the cell, or 1.9 a nm²", "abbreviations": {"chd": "1,3-cyclohexadiene, C6H8"}, "face": "Ru(0001)", "about": "Part of a network of reactions for the thermal atomic layer deposition of Ru on itself. The slab was cut from the crystal at rev-vdW-DF2's lattice (a = 2.711, c = 4.276 Å), and is 6.4 Å thick, with its lowest 50% of atoms held. In rev-vdW-DF2's tests of this slab with Cl, CO and an adatom, a finer k-mesh than the energies' moved an energy of adsorption by up to 0.01 eV (0.5%), a wider cell (where the site was the same) by 0.01 eV (0.6%), and more held layers by 0.07 eV (3.3%), where the percentages are of those energies' mean size.", "method": "Plane-wave PAW DFT in our DFT code. rev-vdW-DF2 made the structures and vibrations, from starts that learned potentials proposed, and r²SCAN+rVV10, optB88-vdW and RPBE are single points on those structures. optB88-vdW is close kin to rev-vdW-DF2, so their agreement shows little. RPBE has no dispersion, so it binds large fragments too weakly, to the slab and to each other. A star marks what is adsorbed. Energies are electronic, with no zero-point energy unless they say so. PET-MAD ran with D3 dispersion. The slab is Ru100, with its lowest 50 atoms held, in a cell of 1.59 nm² by 22.5 Å, with a dipole correction. Its k-mesh is 2×2 shifted for structures and 3×3 shifted for energies, which are extrapolated from a Gaussian smearing of 0.2 eV. Each energy had a search for lower electronic states. rev-vdW-DF2's also tested for a magnet, and the other methods have spin only where it found one. In a bond or a structure the slab's atoms are marked (s) and the layer's (l), and z is from the slab's highest atom under the layer alone. Atoms count as bonded within 1.22 times the sum of their covalent radii plus 0.1 Å, and hollows of different stacking aren't told apart. Wavenumbers are with the slab held still, so by the reduced mass the stretch of a bond to one of its atoms is too low, by up to about half where that atom is much the lighter. The layer is held still too, so the stretch of a heavy atom's bond to one of its light atoms can be several times too low. The layer's copies are spectators, and whatever the equation names is added to them. Every structure has that same count, which stay whole on the slab but are arranged anew, and its energy is taken against the layer alone, as its own search arranged it, which needn't be the lowest way. What is added can squeeze the spectators into the rest of a small cell, which can cost more than on a wide face at this coverage. Only a metal atom that is added, bare or in a complex, may bond to spectators, and not if one of its ligands is their like. Any other bond to one counts as another species, and so as another step. Whether such a layer would form, or last at a process's temperature, isn't tested here. Each reactant and product is at its lowest found, in a cell of its own with the whole layer.", "the_layer_alone_in_rev-vdW-DF2": {"copies_by_their_bonds": {"C to 1 Ru (×3); C to 2 Ru; H to 1 Ru": 3}}, "search": "The learned potential PET-MAD began 18 scans and 40 guesses with the bonds half made, tried tops in 64 further arrangements of the spectators, and refined the lowest. DFT tried 3 of its lowest paths, and a lower one may exist. Moves between sites, of the spectators too, are taken to be faster than the step.", "known_errors": ["Against 15 barriers of small molecules on Ru, Rh, Ir and NiAl, derived from measurements (three are those of functionals that match molecular beams, one of them RPBE), the mean absolute error was 0.41 eV (46% of the mean size) in rev-vdW-DF2, 0.50 (55%) in r²SCAN+rVV10, 0.35 (39%) in optB88-vdW and 0.16 (18%) in RPBE. On average rev-vdW-DF2 put the 7 from the gas 0.56 eV (77%) too low, the 5 splittings on the surface 0.29 eV (31%) too low and the 3 recombinations 0.28 eV (22%) too high. In rev-vdW-DF2, 29 differences between them of over 0.2 eV (0.87 on average) were 58% off, and 86% had the right sign. So rev-vdW-DF2 missed our pass mark (0.2 eV and 25%, with differences under 50% off and 85% right in sign). RPBE met it. Trends between faces are barely tested. No measured case had a halogen, a precursor or a large ligand, or was on Mo or a silicide.", "That check is of clean faces. Among spectators only two values were checked, water's binding among O on Ru and CO's barrier to burning among O on Rh (with 0.44 of a layer, against the measured 0.5), and the mean absolute error was 0.18 eV (20% of the mean size) in rev-vdW-DF2, 0.33 (37%) in r²SCAN+rVV10, 0.18 (21%) in optB88-vdW and 0.27 (30%) in RPBE. These are too few for a pass.", "A lower arrangement may exist. A fragment that is no step's reactant has seldom had such a start.", "Of 161 random states and tops on covered faces, a search twice as long from another seed found one lower by over 0.1 eV for 29 (18%), by 1.12 eV at most, and only a higher one for 25. It found one for 1 of the 2 that had none.", "In 14 random cases with no spin in the narrower cells, VASP's r²SCAN+rVV10 gave the saddles' heights over their two ends within 0.008 eV of this program's on average (1.0% of their mean size), and 0.04 eV at worst."], "outcome": "The top is a saddle that was converged on DFT's forces, with a negative curvature along its mode. DFT relaxations from its two sides gave the structures before and after it. Those could stop at 0.05 eV/Å, so either may be a shelf and no true minimum.", "top_above_the_reactants_eV": {"covered": {"rev-vdW-DF2": 0.24, "r²SCAN+rVV10": 0.14, "optB88-vdW": 0.26, "RPBE": 0.52, "range": "0.38 eV, 131% of their mean size (0.12 eV without RPBE)"}, "clean": {"rev-vdW-DF2": 0.26, "r²SCAN+rVV10": 0.23, "optB88-vdW": 0.25, "RPBE": 0.57}}, "top_above_the_free_molecule_eV": {"covered": {"rev-vdW-DF2": -0.54, "r²SCAN+rVV10": -0.66, "optB88-vdW": -0.63, "RPBE": 0.6, "range": "1.26 eV, 207% of their mean size (0.12 eV without RPBE)", "signs": "differ, but only by RPBE's"}, "clean": {"rev-vdW-DF2": -0.58, "r²SCAN+rVV10": -0.79, "optB88-vdW": -0.61, "RPBE": 0.38}}, "top_above_the_products_eV": {"covered": {"rev-vdW-DF2": 0.83, "r²SCAN+rVV10": 0.96, "optB88-vdW": 0.8, "RPBE": 0.84, "range": "0.16 eV, 19% of their mean size (0.16 eV without RPBE)"}, "clean": {"rev-vdW-DF2": 0.77, "r²SCAN+rVV10": 0.88, "optB88-vdW": 0.71, "RPBE": 0.62}}, "reaction_energy_eV": {"covered": {"rev-vdW-DF2": -0.6, "r²SCAN+rVV10": -0.82, "optB88-vdW": -0.54, "RPBE": -0.32, "range": "0.50 eV, 88% of their mean size (0.28 eV without RPBE)", "signs": "agree"}, "clean": {"rev-vdW-DF2": -0.51, "r²SCAN+rVV10": -0.65, "optB88-vdW": -0.46, "RPBE": -0.05}}, "rise_of_the_top_from_the_clean_face_eV": {"rev-vdW-DF2": 0.04, "r²SCAN+rVV10": 0.13, "optB88-vdW": -0.02, "RPBE": 0.21, "range": "0.23 eV, of values near zero (0.15 eV without RPBE)", "signs": "too near zero to tell"}, "rates": {"about": "By transition-state theory, at kT/h over the highest in free energy of the top and the two sides, with no tunnelling, diffusion or count of equivalent paths. Where two fragments meet, a constant is per site, and is to be multiplied by both coverages. The adsorbate's atoms vibrate harmonically on a rigid slab, with imaginary modes and those under 50 cm⁻¹ raised to that, which understates the entropy of what is loosely bound. They leave out the layer's own vibrations and the entropy of its arrangements.", "°C": [200, 300, 400], "forward": {"rev-vdW-DF2_zero_point_change_to_the_top_eV": -0.04, "rev-vdW-DF2_prefactor_over_the_top_at_300_°C_per_s": "1.4e+12", "log10_rate_constant_per_s": {"rev-vdW-DF2": [10.0, 10.4, 10.7], "r²SCAN+rVV10": [11.0, 11.3, 11.4], "optB88-vdW": [9.7, 10.2, 10.5], "RPBE": [7.0, 8.0, 8.6], "range": [4.0, 3.3, 2.8], "range_without_RPBE": [1.3, 1.1, 0.9]}}, "backward": {"rev-vdW-DF2_zero_point_change_to_the_top_eV": 0.02, "rev-vdW-DF2_prefactor_over_the_top_at_300_°C_per_s": "2.0e+12", "log10_rate_constant_per_s": {"rev-vdW-DF2": [3.2, 4.8, 5.9], "r²SCAN+rVV10": [1.8, 3.6, 4.9], "optB88-vdW": [3.5, 5.0, 6.1], "RPBE": [3.2, 4.7, 5.9], "range": [1.7, 1.4, 1.2], "range_without_RPBE": [1.7, 1.4, 1.2]}}, "from_the_gas": {"about": "Of an ideal gas that is trapped at every collision, and then either leaves or takes this step, on 15 sites a nm². It assumes a free way to where the path begins, which may be a ready hole in the layer, so the real chance may be orders of magnitude lower.", "collisions_per_site_and_s_at_10_Pa": [12000.0, 11000.0, 10000.0], "log10_chance_per_collision_if_the_way_in_is_free": {"rev-vdW-DF2": [0.0, -0.2, -0.5], "r²SCAN+rVV10": [0.0, 0.0, -0.1], "optB88-vdW": [0.0, 0.0, -0.2], "RPBE": [-10.9, -9.7, -8.9], "range": [10.9, 9.7, 8.8], "range_without_RPBE": [0.0, 0.2, 0.4]}}}, "in_rev-vdW-DF2": {"apart": {"HCOOH*": "O to 1 Ru", "HCO*": "C to 1 Ru; O to 1 Ru", "OH*": "O to 2 Ru"}, "along_the_path": {"before": {"eV_against_the_top_on_the_structures_mesh": -0.12, "parting_C2–O4_Å": 1.53, "bonded": "O to 1 Ru (×2); C to 1 Ru"}, "top": {"eV_against_the_top_on_the_structures_mesh": 0.0, "parting_C2–O4_Å": 1.93, "bonded": "O to 1 Ru (×2); C to 1 Ru"}, "after": {"eV_against_the_top_on_the_structures_mesh": -0.76, "parting_C2–O4_Å": 3.27, "bonded": "O to 1 Ru; C to 1 Ru; O to 2 Ru"}}, "at_the_top": {"bonds_to_the_slab_Å": {"O1–Ru(s)": [2.13], "C2–Ru(s)": [2.07], "O4–Ru(s)": [2.1]}, "own_bonds_Å": {"O1–C2": 1.29, "C2–H3": 1.11, "O4–H5": 0.98}, "bader_charge_e": -0.82, "bader_charges_e": {"O1": -1.09, "C2": 0.68, "H3": 0.05, "O4": -0.98, "H5": 0.53}, "work_function_eV": {"the_layer_alone": 3.68, "with_it": 3.88}, "wavenumbers_cm-1": "271i 133 148 200 350 375 405 511 680 772 929 1183 1248 2853 3591", "to_the_nearest_spectators_Å": ["H3–H(l) 2.41", "O4–H(l) 2.44", "C2–H(l) 3.77"], "structure_Å": "O1 0.00 0.00 1.92; C2 0.26 -1.26 1.80; H3 0.63 -1.77 2.71; O4 -1.51 -2.02 1.96; H5 -1.92 -1.22 2.35; Ru(s) -0.51 0.46 -0.10; Ru(s) 0.81 -1.90 -0.09; Ru(s) -1.90 -1.93 -0.11; H(l) 0.57 -4.12 2.20; H(l) -3.74 -2.91 2.39; H(l) 3.82 -0.16 2.39"}}, "notes": ["Some of the clean face's values are from a cell of another width."], "doubts": ["The barrier to getting through the layer from the gas has no estimate here, and may be what limits this step.", "Some of these results are doubtful; see the notes after them."], "notes_on_the_results": {"doubts": ["In rev-vdW-DF2 1 of 4 starts of HCO* didn't stay as they were. The lowest of those became CO* + H*, 0.92 eV below the given state, which may be short-lived.", "In rev-vdW-DF2 2 of 5 starts of HCO* on the clean face didn't stay as they were. The lowest of those became CO* + H*, 1.00 eV below the given state, which may be short-lived."]}, "run_times": ["a search for a fragment's layers with the learned potential PET-MAD (226 atoms): 4,389 s on 16 vCPUs (AMD EPYC).", "anneals by molecular dynamics, and relaxations with a learned potential, and not DFT (142 atoms): 111 s on one shared H100.", "relaxations with a learned potential, and not DFT (142 atoms): 1 s on one shared H100.", "rev-vdW-DF2 relaxation of a slab in our DFT code, 4 runs (142 atoms): 220 to 379 s each on 16 vCPUs (AMD EPYC).", "rev-vdW-DF2 single point on a slab in our DFT code, with a search for lower electronic states, 4 runs (142 to 147 atoms): 122 to 2,770 s each on 16 vCPUs (AMD EPYC, Intel Xeon).", "a search for a fragment's poses with the learned potential PET-MAD (105 atoms): 618 s on 16 vCPUs (AMD EPYC).", "a search for a step's saddles with the learned potential PET-MAD, 2 runs (105 to 147 atoms): 1,603 to 2,725 s each on 16 vCPUs (AMD EPYC, Intel Xeon).", "a search for a fragment's poses among spectators with the learned potential PET-MAD (147 atoms): 582 s on 16 vCPUs (AMD EPYC).", "rev-vdW-DF2 search for a saddle and its ends in our DFT code, with the learned potential PET-MAD choosing the steps (147 atoms): 2,499 s on 16 vCPUs (AMD EPYC).", "r²SCAN+rVV10 single point on a slab in our DFT code, with a search for lower electronic states, 2 runs (142 to 147 atoms): 384 to 501 s each on 16 vCPUs (AMD EPYC, Intel Xeon).", "optB88-vdW single point on a slab in our DFT code, with a search for lower electronic states, 2 runs (142 to 147 atoms): 143 to 235 s each on 16 vCPUs (Intel Xeon).", "RPBE single point on a slab in our DFT code, with a search for lower electronic states, 2 runs (142 to 147 atoms): 159 to 170 s each on 16 vCPUs (Intel Xeon).", "rev-vdW-DF2 force constants of an adsorbate by finite differences in our DFT code (147 atoms): 1,405 s on 16 vCPUs (Intel Xeon)."]}